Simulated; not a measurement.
{"formula": "Eu2ClF3", "space_group": "P-4m2", "property": "magnetic ground state among collinear orders", "method": {"name": "r²SCAN", "program": "dft", "known_error": "On compounds whose moments are Eu's in our tests, it told rightly whether a magnet has a net moment or is an antiferromagnet in 40 of 65, gave a net moment to 25 of the 51 antiferromagnets, and gave moments to all 6 that have no magnetic order. Its competing phases and elements may have used any of our builds. Put on one zero, their energies agreed within 0.13 meV per atom in nine of ten, but about one magnetic run in fifty ended in another state."}, "notes": ["The moments are spins alone, and a site's is that within a sphere whose radius is about 0.4 of its atom's shortest bond.", "r²SCAN can make the volume of a compound of divalent Eu 5% too small.", "r²SCAN puts europium's filled 4f states too high, so the real gap may be much wider than r²SCAN's."], "caution": "Some of these results are doubtful; see the notes after them.", "structure": {"cell": {"a": 4.328, "c": 6.153}, "sites": [["Eu", "2g", 0, 0.5, 0.2797], ["Cl", "1a", 0, 0, 0], ["F", "1b", 0.5, 0.5, 0], ["F", "1c", 0.5, 0.5, 0.5], ["F", "1d", 0, 0, 0.5]], "relaxed_in": "r²SCAN", "starting_structure": "a calculated one from the Open Quantum Materials Database"}, "values": {"magnetic_order": "ferromagnetic", "kind_of_order_is_decided_in_this_method": true, "net_moment_μB_per_formula_unit": 14.0, "magnetisation_T": 1.42, "site_moments_μB": {"Eu": 6.79}, "list_of_orders": [{"order": "parallel spins", "energy_meV_per_magnetic_atom": 0}, {"order": "spins opposed in all of the Eu–Eu pairs at 4.09 Å, none at 4.33 Å and none at 4.61 Å", "energy_meV_per_magnetic_atom": 1.7}, {"order": "spins opposed in half of the Eu–Eu pairs at 4.09 Å, half at 4.33 Å and half at 4.61 Å", "energy_meV_per_magnetic_atom": 2.5}, {"order": "spins opposed in none of the Eu–Eu pairs at 4.09 Å, none at 4.33 Å and all at 4.61 Å", "energy_meV_per_magnetic_atom": 2.7}]}, "ground_state": {"method": "r²SCAN", "program": "dft", "energy_above_hull_meV_per_atom": 175}, "notes_on_the_results": {"notes": ["By their coarse meshes of k-points, the list's energies can be several meV off.", "This is the lowest state found from nine collinear starts. The list's distances and energies, per Eu, are from rougher runs with fewer k-points, on the structure relaxed from parallel spins. With the full k-points, and relaxed only where that promised a gain, the best other state lies 1.7 meV per Eu higher. The list leaves out further states, from +3.1 up."]}}